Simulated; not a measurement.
{"formula": "Rb2Sn3Cl8", "space_group": "C2/m", "property": "electric field gradients and quadrupole couplings", "method": {"name": "r²SCAN+rVV10", "program": "dft", "known_error": "In our tests on 74 crystals, 83 quadrupole couplings of various elements lay typically 10% from the measured ones, and within 25% four times in five, though small ones can be far off."}, "notes": ["The gradients are for atoms at rest. Vzz is the tensor's principal value of largest size. A coupling is the size of eQVzz/h, for the isotope's tabulated quadrupole moment Q (Stone, IAEA, INDC(NDS)-0833, 2021). A site's number counts its element's sites in the structure's order.", "Spin–orbit coupling is left out, which can move the gradients at and beside Sn. In our tests it moved some heavy elements' by next to nothing, and Bi's in Bi₂Se₃ by over half.", "The remaining notes are on the crystal's structure and ground state.", "The gap of a halide in r²SCAN+rVV10 is typically 25 to 35% too narrow, by our tests."], "caution": "Some of these results are doubtful; see the notes after them.", "values": {"sites": {"Rb": {"Vzz_1e21_V_per_m2": 2.32, "asymmetry": 0.43, "isotope": "87Rb", "quadrupole_coupling_size_MHz": 7.48, "highest_NQR_line_MHz": 3.86}, "Sn1": {"Vzz_1e21_V_per_m2": 2.01, "asymmetry": 0.78}, "Sn2": {"Vzz_1e21_V_per_m2": -5.88, "asymmetry": 0.98}, "Cl1": {"Vzz_1e21_V_per_m2": 3.24, "asymmetry": 0.23, "Vzz_axis": "towards a neighbouring Sn", "isotope": "35Cl", "quadrupole_coupling_size_MHz": 6.4, "highest_NQR_line_MHz": 3.23}, "Cl2": {"Vzz_1e21_V_per_m2": -9.9, "asymmetry": 0.44, "Vzz_axis": "at 89° to its shortest bond (to Sn)", "isotope": "35Cl", "quadrupole_coupling_size_MHz": 19.6, "highest_NQR_line_MHz": 10.1}, "Cl3": {"Vzz_1e21_V_per_m2": -5.74, "asymmetry": 0.37, "Vzz_axis": "at 90° to its shortest bond (to Sn)", "isotope": "35Cl", "quadrupole_coupling_size_MHz": 11.3, "highest_NQR_line_MHz": 5.8}}}, "structure": {"cell": {"a": 15.581, "b": 7.58, "c": 7.582, "beta": 108.7}, "sites": [["Rb", "4i", 0.2663, 0, 0.8029], ["Sn", "2a", 0, 0, 0], ["Sn", "4h", 0, 0.2346, 0.5], ["Cl", "4i", 0.1331, 0, 0.3603], ["Cl", "4i", 0.399, 0, 0.551], ["Cl", "8j", 0.105, 0.2489, 0.8744]], "relaxed_in": "r²SCAN+rVV10", "starting_structure": "a calculated one from the Alexandria database"}, "ground_state": {"method": "r²SCAN+rVV10", "program": "dft", "energy_above_hull_meV_per_atom": 82, "magnetic_order": "none"}, "notes_on_the_results": {"notes": ["By Löwdin's projections, Cl1's p orbital along the axis of Vzz holds 1.81 electrons, and the two across it 1.87 each on average; Cl2's p orbital along the axis of Vzz holds 1.95 electrons, and the two across it 1.75 each on average; Cl3's p orbital along the axis of Vzz holds 1.94 electrons, and the two across it 1.81 each on average. These counts move charge from anions to cations, so they compare only between sites with like neighbours, and to about 0.03 electron. In our tests an imbalance of under 0.2 electron followed the gradient poorly.", "Where the asymmetry is near 1, Vzz's sign and axis say little.", "The remaining notes are on the crystal's structure and ground state.", "The crystal's relaxation moved far from the starting structure."]}, "run_times": {"this_property": ["r²SCAN+rVV10 single point with electric field gradients (13 atoms, 96 k-points): 5 s on 16 vCPUs (AMD EPYC).", "r²SCAN+rVV10 single point (13 atoms, 96 k-points): 23 s on 16 vCPUs (Intel Xeon).", "Together these used 7.5 vCPU-minutes."]}}